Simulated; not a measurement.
{"formula": "LaIrIn", "space_group": "P-62m", "property": "plasma frequency and Fermi velocity", "method": {"name": "r²SCAN", "program": "The DFT code and BoltzTraP2 26.3.1", "known_error": "In our tests on 28 metals, its plasma frequencies missed the measured ones by 13% in the median and were mostly too high, most of all in the magnets Fe and FeSn, at 1.7 and 2.6 times the measured."}, "notes": ["BoltzTraP2 interpolated the bands from 528 irreducible k-points. The sums over the Fermi surface are at 300 K, without spin–orbit coupling. The plasma frequency is Drude's, unscreened. All electrons are taken to have one mean free path λ, which isn't calculated. Correlations that make electrons heavier are left out."], "values": {"plasma_frequency_eV": 3.09, "rms_fermi_velocity_1e5_m_per_s": 3.08, "resistivity_times_mean_free_path_1e-16_ohm_m2": 17.9, "lowest_plasma_frequency_eV": 2.69, "highest_plasma_frequency_eV": 3.75, "resistivity_times_mean_free_path_along_best_axis_1e-16_ohm_m2": 12.1, "resistivity_times_mean_free_path_along_worst_axis_1e-16_ohm_m2": 23.6}, "structure": {"cell": {"a": 7.61, "c": 4.175}, "sites": [["La", "3f", 0.4141, 0, 0], ["Ir", "1a", 0, 0, 0], ["Ir", "2d", "1/3", "2/3", 0.5], ["In", "3g", 0.7554, 0, 0.5]], "relaxed_in": "r²SCAN", "starting_structure": "a calculated one from the Alexandria database"}, "ground_state": {"method": "r²SCAN", "program": "dft", "energy_above_hull_meV_per_atom": 0, "magnetic_order": "none"}, "notes_on_the_results": {"notes": ["The plasma frequency is 2.69 eV in the ab plane and 3.75 along c, with a root mean square of 3.09. On their own k-mesh, these sums have 0.89 states per eV and atom at the Fermi level.", "The resistivity times λ is 23.6 × 10⁻¹⁶ Ω m² in the ab plane and 12.1 along c, with a harmonic mean of 17.9."]}, "run_times": {"this_property": ["r²SCAN single point with band energies (9 atoms, 250 k-points, bands at 42 k-points): 26 s on 4 vCPUs (AMD EPYC).", "r²SCAN single point with band energies, 6 runs (9 atoms, 250 k-points): from 13 s (bands at 228 k-points) to 32 s (bands at 320 k-points) on 16 vCPUs (AMD EPYC), summing to 2.3 min.", "BoltzTraP2, band interpolation and Boltzmann transport, 4 runs (9 atoms, 7 bands): from 3 s (42 irreducible k-points) to 5 s (528 irreducible k-points) on 4 vCPUs (Intel Xeon), summing to 16 s.", "Together these used 40 vCPU-minutes."]}}